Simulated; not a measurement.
{"formula": "CuI", "space_group": "F-43m", "property": "a calculation that gave no result", "of": "the paramagnet's gap, local moments and mass enhancement, from its d electrons' repulsion", "method": {"name": "DFT+DMFT, starting from the crystal as relaxed in r²SCAN+rVV10", "program": "Quantum ESPRESSO 7.5", "settings": {"double_counting": "following", "bands": "pbesol", "kelvin": 600, "anion_u": true}, "in_general": "Dynamical mean-field theory solves open d shells' density–density repulsion by quantum Monte Carlo, without magnetic order, spin–orbit coupling or correlations between atoms. It starts from DFT, with a fixed U lowering anions' p levels. U is from linear response (±0.5 eV), and J 70% of the atom's. Gaps are mostly within 1 eV of measurement (Fe₂O₃'s is nearly doubled), γ within about threefold. Some Mott insulators stay metallic. This calculation starts from PBEsol's bands. In our tests its gaps on r²SCAN's and PBEsol's bands differed by up to about 0.8 eV, either way. On r²SCAN's its γ was lower in 9 of 10 metals, typically by 15%, and so further below measurement in 8. On r²SCAN's bands over a third of the high-spin oxides of Mn, Fe and Co didn't settle, and so got no values. On PBEsol's, the fluoride MnF₂'s gap is 2 to 4 eV too narrow. Quantum ESPRESSO gives the bands and U. TRIQS gives the orbitals and lattice sums, and w2dynamics the Monte Carlo, which TRIQS repeats. Our own scripts run the loop, fit the self-energy, and derive gaps, masses and γ."}, "notes": ["Its times may leave out other runs that it had begun."], "structure": {"cell": {"a": 5.981}, "sites": [["Cu", "4a", 0, 0, 0], ["I", "4c", 0.25, 0.25, 0.25]], "relaxed_in": "r²SCAN+rVV10", "starting_structure": "a measured one from the Crystallography Open Database"}, "notes_on_the_results": {"notes": ["In PBEsol without spin, the d shell of Cu has under 0.25 states in the nearest 1.5 eV of the filled bands or of the empty ones. That is this method's cut-off, so it finds no open shell to correlate."]}, "run_times": {"this_calculation": ["Quantum ESPRESSO, PBEsol ground state with its orbital projections (2 atoms): 11 s on 16 vCPUs (AMD EPYC)."]}}